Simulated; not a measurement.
{"formula": "BaSr3Pu2N6", "space_group": "C2/m", "property": "band gap", "method": {"name": "HSE06, without phonons or spin–orbit coupling", "program": "dft", "known_error": "We have no test on such magnets, and in our tests on four magnetic dioxides of actinides HSE06 missed the measured gap by 0.3 eV on average."}, "notes": ["Whether the gap is direct is judged in the zone of the magnetic cell, which is twice as large as the crystal's primitive cell and folds its bands.", "Spin–orbit coupling, which is left out, splits a partly filled f shell, and may change this gap markedly.", "The remaining notes are on the crystal's structure and ground state.", "A partly filled 5f shell has several states in r²SCAN, and a calculation can end in one that is up to 0.1 eV per atom above the lowest, with another gap and another ranking of the magnetic orders.", "r²SCAN puts the filled 5f levels of plutonium too high and the empty ones too low, so the real gap may be much wider than r²SCAN's.", "r²SCAN can choose the wrong magnetic order, or give one to a crystal that really has none."], "caution": "The crystal's structure or ground state is in some doubt; see the notes after the results.", "values": {"band_gap_eV": 1.53, "gap_type": "direct", "least_direct_gap_eV": 1.53, "band_gap_with_spin_orbit_eV": null}, "structure": {"cell": {"a": 15.577, "b": 3.743, "c": 7.491, "beta": 102.42}, "sites": [["Ba", "2a", 0, 0, 0], ["Sr", "2c", 0, 0, 0.5], ["Sr", "4i", 0.3309, 0, 0.157], ["Pu", "4i", 0.3262, 0, 0.6667], ["N", "4i", 0.1738, 0, 0.1335], ["N", "4i", 0.1909, 0, 0.6013], ["N", "4i", 0.458, 0, 0.71]], "relaxed_in": "r²SCAN", "starting_structure": "a calculated one from the Alexandria database"}, "ground_state": {"method": "r²SCAN", "program": "dft", "energy_above_hull_meV_per_atom": 46, "band_gap_eV": 0.67, "band_gap_with_spin_orbit_eV": 0.55, "magnetic_order": "antiferromagnetic"}, "notes_on_the_results": {"notes": ["HSE06 with spin–orbit coupling isn't set up here for magnets. The change that the coupling makes in r²SCAN would leave a gap of 1.41 eV, but what it does to this partly filled shell there needn't hold in HSE06.", "The remaining notes are on the crystal's structure and ground state.", "The ground state's moments on plutonium are the spins alone, without the orbital moments that spin–orbit coupling brings. The real moments on plutonium, and their order, may be quite different, or they may vanish."]}, "run_times": {"this_property": ["HSE06 single point with band energies, 2 runs (24 atoms, 18 k-points, bands at 10 k-points, spin-polarised): 15 to 21 min each on 16 vCPUs (Intel Xeon).", "PBEsol+U single point, 2 runs (24 atoms, 8 k-points, spin-polarised): 63 s to 1.7 min each on 4 vCPUs (Intel Xeon).", "PBEsol+U search for the lowest filling of the orbitals (24 atoms, 8 k-points, spin-polarised, light settings): 7.8 min on 4 vCPUs (Intel Xeon).", "Together these used 10 vCPU-hours."]}}